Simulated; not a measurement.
{"formula": "LaNbGe", "space_group": "P4/nmm", "property": "magnetic moments under pressure", "method": {"name": "r²SCAN, from cells of slightly less and more volume with the shape and atoms relaxed, at 0 K", "program": "dft", "known_error": "In our tests of r²SCAN on three strongly magnetic metals, the net moment's fall with pressure was within 12% of the measured one in two of them, but three times too small in YFe₂, and in 29 crystals whose d ln m/d ln V was 1 or more, another meta-GGA found no magnetic order in half, and typically differed by a factor of two in the rest."}, "notes": ["The remaining notes are on the crystal's structure and ground state.", "r²SCAN can give a metal moments that are too large, or that the real one lacks, and can choose the wrong order."], "caution": "The crystal's structure or ground state is in some doubt; see the notes after the results.", "structure": {"origin_choice": 2, "cell": {"a": 4.096, "c": 8.527}, "sites": [["La", "2c", 0.25, 0.25, 0.3509], ["Nb", "2a", 0.75, 0.25, 0], ["Ge", "2c", 0.25, 0.25, 0.7823]], "relaxed_in": "r²SCAN", "starting_structure": "a calculated one from the Alexandria database"}, "values": {"log_moment_slope_with_log_volume": 1.04, "hydrostatic_bulk_modulus_GPa": 71.6}, "ground_state": {"method": "r²SCAN", "program": "dft", "energy_above_hull_meV_per_atom": 39, "magnetic_order": "ferromagnetic", "kind_of_order_is_decided_in_this_method": false}, "notes_on_the_results": {"notes": ["With 2% less and more volume (steps of 0.02 in ln V), and the shape and atoms relaxed, in the same magnetic order, the pressure changes by +1.51 and −1.36 GPa, which is a bulk modulus of 71.6 GPa. Each 1% of volume changes a by 0.24% and c by 0.51%.", "The integral of the spin density's size, which is 0.24 μB per atom, changes by −2.21% when squeezed and by +1.94% when stretched, so d ln m/d ln V is 1.04. The net moment changes by −0.013 and +0.006 μB per formula unit.", "The remaining notes are on the crystal's structure and ground state.", "The magnetic order is undecided, since a rougher run with opposed spins, which are slight within the atomic spheres, ended near or below parallel spins and wasn't followed up."]}, "run_times": {"this_property": ["r²SCAN relaxation in a fixed cell, 5 runs (6 atoms, 576 k-points, spin-polarised): from 13 s (4 steps) to 25 s (2 steps) on 16 vCPUs, summing to 90 s."]}}